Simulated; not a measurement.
{"material": "amorphous Ga₆₆In₃₄ oxide", "nominal_atomic_percent": {"Ga": 26.4, "In": 13.6, "O": 60.0}, "how_its_cells_were_made": "The learned potential PET-MAD-S 1.6 cooled 6 melts of about 100 atoms (starting temperature 3100 to 3400 K) at 67 to 74 K/ps, with its pressure corrected to DFT's, to 45% of their starting temperature, and then to 300 K in a few ps. VASP, in r²SCAN+rVV10 without spin, then relaxed each glass's atoms and volume at 0 K. Springs kept the hot anions from pairing. So fast a quench leaves more disorder than a real glass has, and the composition may really crystallise or unmix.", "cell": "Number 1 of 6. One cell's values scatter about the glass's.", "atoms_in_the_cell": {"Ga": 26, "In": 14, "O": 60}, "structure": {"method": "A learned potential's quench, last relaxed in r²SCAN+rVV10 by our DFT code.", "cubic_cell_side_angstrom": 10.677, "positions_angstrom": {"Ga": [[10.06, 5.03, 2.28], [8.3, 7.1, 9.17], [8.16, 9.38, 6.86], [3.61, 8.97, 1.9], [2.71, 3.43, 9.41], [2.58, 0.18, 4.08], [5.14, 0.26, 7.34], [10.09, 9.73, 9.3], [2.11, 7.65, 9.85], [2.28, 3.76, 6.14], [1.83, 2.77, 2.16], [4.07, 5.69, 4.35], [6.58, 6.96, 6.5], [6.95, 1.25, 2.18], [10.45, 10.38, 4.95], [0.11, 4.99, 9.64], [8.18, 4.14, 7.09], [1.3, 6.17, 4.38], [5.08, 9.21, 10.01], [0.01, 2.93, 4.74], [2.75, 5.71, 1.25], [7.1, 4.48, 3.5], [8.13, 9.11, 1.09], [9.98, 1.16, 2.03], [0.1, 7.3, 7.27], [7.21, 0.8, 9.89]], "In": [[2.32, 0.7, 7.25], [7.71, 1.54, 5.5], [4.97, 3.78, 7.37], [2.05, 0.35, 10.44], [0.54, 8.66, 1.95], [5.28, 6.16, 9.55], [3.59, 7.73, 7.01], [6.14, 6.81, 1.88], [9.07, 7.28, 4.17], [4.67, 2.2, 4.3], [6.0, 9.41, 4.43], [10.23, 2.05, 8.08], [5.08, 3.51, 0.79], [8.06, 3.87, 10.64]], "O": [[7.3, 5.63, 9.62], [0.97, 9.1, 10.38], [2.88, 4.29, 7.72], [7.96, 7.77, 2.34], [1.14, 2.27, 6.41], [1.55, 10.35, 5.5], [3.68, 9.83, 7.46], [5.25, 2.03, 2.21], [9.73, 10.11, 1.4], [9.22, 0.19, 6.21], [10.34, 1.26, 3.89], [0.97, 4.49, 5.14], [2.49, 7.63, 1.21], [1.74, 7.56, 7.98], [3.98, 4.02, 5.26], [3.94, 7.82, 9.3], [6.83, 4.6, 1.63], [7.25, 8.03, 7.93], [0.27, 3.52, 2.82], [2.57, 2.03, 3.68], [9.06, 3.67, 8.69], [7.26, 0.31, 3.73], [6.62, 2.45, 10.33], [9.26, 2.98, 5.98], [6.22, 7.96, 0.05], [2.85, 6.72, 5.27], [6.99, 10.55, 0.85], [8.85, 0.54, 9.13], [0.27, 6.61, 2.79], [3.07, 1.61, 9.18], [2.7, 5.4, 3.08], [9.82, 8.83, 7.66], [9.94, 6.26, 8.59], [0.97, 1.43, 1.2], [10.25, 9.0, 3.81], [2.17, 9.83, 2.64], [3.83, 10.04, 0.41], [6.81, 2.88, 7.13], [8.97, 8.45, 10.24], [5.81, 5.82, 3.82], [7.74, 8.32, 5.33], [6.65, 10.55, 6.39], [6.66, 2.95, 4.33], [5.05, 8.41, 2.79], [4.57, 5.75, 0.89], [10.67, 6.91, 5.53], [9.75, 4.96, 0.51], [2.83, 3.65, 0.88], [5.84, 10.57, 9.02], [1.7, 5.85, 10.31], [0.71, 0.37, 8.66], [5.22, 7.97, 5.75], [4.37, 0.11, 4.4], [5.18, 5.97, 7.44], [0.85, 3.35, 9.34], [8.51, 2.2, 1.68], [4.28, 1.76, 6.64], [4.56, 4.06, 9.51], [8.77, 5.22, 3.57], [7.83, 5.66, 6.22]]}}, "density": {"method": "The volume that VASP's r²SCAN+rVV10 gave after the learned potential's quench.", "known_error": "It was 4% from the measured density (root mean square) in 45 oxide glasses and dense films.", "g_per_cm3": 5.98}, "thermal_conductivity": {"method": "Calculated by the harmonic theory of Allen and Feldman, in r²SCAN+rVV10 without spin, by our plane-wave PAW DFT code. That relaxed the cell's atoms again at its volume, to 0.003 eV/Å, and found its force constants by perturbation theory, at 500 eV and Γ. They were interpolated to 4×4×4 wavevectors, with the long-ranged forces of the Born charges. A mode's diffusivity sums its couplings to the others by the heat flux, and we gave that sum's delta function a Gaussian's standard deviation of 1 meV, which is four spacings of the lower half of the modes. The modes have Bose–Einstein statistics, and the structure is frozen at every temperature. Anharmonicity, the long free paths of sound waves, any electrons' heat and a film's interfaces are left out.", "known_error": "It usually reads low, and it failed its check on films. For about 55 bulk oxide glasses at room temperature, it gave a median 0.8 of the measured value, and 0.65 to 1.1 for eight in ten. About a quarter of those were measured as diffusivities, which we multiplied by our own heat capacities. For 19 oxide and nitride films the median was 0.8 too, but that range was 0.5 to 1.6, and it predicted the changes between one laboratory's films no better than assuming none. In–Zn and In–Ga–Zn oxides read 0.45 to 0.75, and no oxide of Hf or Zr could be checked. Other temperatures are nearly unchecked, and the cold values can be much lower still, as Si₃N₄'s was at 100 K.", "at_300_k_w_per_m_k": 0.853, "along_x_y_and_z_at_300_k_w_per_m_k": [0.886, 0.852, 0.821], "by_temperature_w_per_m_k": {"100 K": 0.483, "150 K": 0.635, "200 K": 0.736, "250 K": 0.805, "300 K": 0.853, "400 K": 0.913, "500 K": 0.946, "600 K": 0.965}}, "dielectric_response": {"method": "Perturbation theory in r²SCAN+rVV10 by our DFT code, on a shifted 2×2×2 mesh, with the ions' part from the harmonic modes at Γ. One soft mode can dominate that part in a cell.", "known_error": "These weren't themselves checked against measurements. In 356 oxide cells both constants were a median 2% above those of a method in VASP, whose static constant erred by about 25% against measured oxides. That one was 1.6 to 1.8 times too high for five of nine films with much La or Zr, and only 0.4 to 0.6 of the four highest measured constants, those of Nb₂O₅, SrTa₂O₆, LaLuO₃ and a bismuth borate.", "electronic_dielectric_constant": 3.91, "static_dielectric_constant": 12.9, "mean_born_charges_e": {"Ga": 2.94, "In": 3.3, "O": -2.05}}, "run_times": ["r²SCAN+rVV10 relaxation, perturbation theory with a field and Allen–Feldman sums in our DFT code (100 atoms): 589 s on 16 vCPUs (AMD EPYC)."]}